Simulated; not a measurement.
{"formula": "Tl2Np2ZrSe6", "space_group": "C2/m", "property": "effective masses", "method": {"name": "r²SCAN+rVV10 without spin–orbit coupling or phonons, as the bare bands' conductivity masses, averaged over each edge's carriers at 300 K", "program": "The DFT code and BoltzTraP2 26.3.1", "known_error": "We have no test on magnets or on f bands, whose masses depend strongly on the functional."}, "notes": ["A carrier's mass is the harmonic mean over directions.", "The distance to the next band is the least at one k-point, among the states within 0.1 eV of the edge.", "A density-of-states mass is that of one band with both spins which would hold as many carriers.", "The moments are held in their order, which a real crystal may have lost at 300 K. Another order, even of nearly the same energy, can halve or double a heavy mass.", "Values are capped at 50 mₑ. A heavier mass is only rough, and the interpolation's noise can make it far too light.", "In reality an actinide's 5f bands are much changed by spin–orbit coupling and by correlation, which are left out, so the figures for any edge that is made of them are only a rough guide.", "Coordinates of k are in the reciprocal axes of the conventional cell.", "The remaining notes are on the crystal's structure and ground state.", "A partly filled 5f shell has several states in r²SCAN, and a calculation can end in one that is up to 0.1 eV per atom above the lowest, with another gap and another ranking of the magnetic orders.", "The ground state's moments on neptunium are the spins alone, without the orbital moments that spin–orbit coupling brings. The real moments on neptunium, and their order, may be quite different, or they may vanish.", "r²SCAN puts the filled 5f levels of neptunium too high and the empty ones too low, so the real gap may be much wider than r²SCAN's.", "With spin–orbit coupling a gap in r²SCAN+rVV10 is usually too narrow, so it needn't be nearer the real one than the gap without.", "r²SCAN+rVV10 can choose the wrong magnetic order, or give one to a crystal that really has none."], "caution": "Some of these results are doubtful; see the notes after them.", "values": {"electron_mass_mₑ": 0.5, "electron_masses_by_direction_mₑ": {"along b": 0.23, "at 3° from a": 0.81, "at 3° from the normal to the ab plane": 2.6}, "electron_density_of_states_mass_mₑ": 0.57, "effective_density_of_conduction_states_at_300_K_per_cm3": 1.1e+19, "conduction_bottom_at": "zone-boundary point k = (0, 1, 0)", "distance_to_the_next_conduction_band_of_its_spin_eV": 0.2, "distance_to_the_conduction_bottom_of_the_other_spin_eV": 0.25, "hole_mass_mₑ": 0.64, "hole_masses_by_direction_mₑ": {"along a": 0.32, "along b": 0.67, "normal to the ab plane": "over 50"}, "hole_density_of_states_mass_mₑ": 1.1, "effective_density_of_valence_states_at_300_K_per_cm3": 3e+19, "valence_top_at": "zone-boundary point k = (0, 0, 0.5)", "distance_to_the_next_valence_band_of_its_spin_eV": 0.02, "distance_to_the_valence_top_of_the_other_spin_eV": 0.95}, "structure": {"cell": {"a": 7.155, "b": 12.312, "c": 8.005, "beta": 107.84}, "sites": [["Tl", "4g", 0, 0.1715, 0], ["Np", "4h", 0, 0.3332, 0.5], ["Zr", "2c", 0, 0, 0.5], ["Se", "4i", 0.2401, 0, 0.2929], ["Se", "8j", 0.228, 0.1555, 0.7054]], "relaxed_in": "r²SCAN+rVV10", "starting_structure": "a calculated one from the Alexandria database"}, "ground_state": {"method": "r²SCAN+rVV10", "program": "dft", "energy_above_hull_meV_per_atom": null, "magnetic_order": "ferromagnetic", "kind_of_order_is_decided_in_this_method": false}, "notes_on_the_results": {"notes": ["Holes, whose edge lies at the zone-boundary point k = (0, 0, 0.5): 0.32 mₑ along a, 0.67 along b and 96 normal to the ab plane, with a harmonic mean of 0.64. Their density-of-states mass, that of one band with both spins which would hold as many carriers as all their valleys do, is 1.14 mₑ. At the edge's own wavevector, the next band of its spin lies 0.07 eV lower. Among the states within 0.1 eV of the edge, that vertical distance falls to about 0.02 eV. The other spin's edge lies about 0.95 eV lower.", "The gap of these bands, 0.45 eV, is well under HSE06's, 1.09, so a light band's mass is probably too light.", "The remaining notes are on the crystal's structure and ground state.", "The magnetic order is undecided, since the lowest states are too close to rank with confidence.", "A run with spin–orbit coupling can settle in several states, so it was started both afresh and from the saved density of a run without the coupling. The start from the density gives the values with the coupling, since it ended 30 meV per Np atom below the fresh start, which had a gap of 0.28 eV. These starts can't rule out a still lower state. Each run that read the density was on the DFT code, and its time includes a repeat of the run that saved it."]}, "run_times": {"this_property": ["r²SCAN+rVV10 single point with band energies, 6 runs (11 atoms, 162 k-points, spin-polarised): from 77 s (bands at 55 k-points) to 3.5 min (bands at 294 k-points) on 16 vCPUs, summing to 13 min.", "BoltzTraP2, band interpolation and Boltzmann transport (11 atoms, 8 bands, 688 irreducible k-points): 28 s on 4 vCPUs (AMD EPYC).", "Together these used 3.6 vCPU-hours."]}}